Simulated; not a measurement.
{"formula": "C11H9Cl2NO5", "space_group": "P-1", "property": "refractive index and optical absorption", "method": {"name": "r²SCAN+rVV10 by independent particles, moved to HSE06's gap, without excitons, local fields, phonons or spin–orbit coupling", "program": "dft", "known_error": "In our tests on three crystals of molecules or rare-gas atoms the refractive index was 6 to 9% too high, partly because their relaxed cells are denser than the measured ones."}, "notes": ["Local fields, which are strong in a molecule or a molecular ion, would lower the index most along its bonds, and can halve the birefringence, though they hardly changed a carbonate's.", "The onsets rest on HSE06's gap, which is too narrow in such crystals, and leave out excitons, which lower a real edge and so take back much of that error, or reverse it. In our two tests, that gap lay 0.3 and 0.4 eV above the measured edge of absorption.", "Coordinates of k are in the reciprocal axes of the conventional cell."], "caution": "The crystal's structure or ground state is in some doubt; see the notes after the results.", "values": {"refractive_index_at_long_wavelengths": 1.89, "electronic_permittivity": 3.58, "refractive_index_at_589_nm": 2.06, "refractive_index_at_589_nm_by_polarisation": {"at 17° from a": 1.77, "at 8° from c": 1.98, "nearly perpendicular to the ac plane": 2.39}, "birefringence_at_long_wavelengths": 0.536, "birefringence_at_589_nm": 0.623, "abbe_number": null, "onset_of_direct_absorption_at_1_per_μm_eV": 2.35, "onset_above_band_gap_eV": 0.0, "onset_of_direct_absorption_at_10_per_μm_eV": 2.4, "direct_absorption_at_589_nm_per_μm": 0, "efficiency_of_an_ideal_solar_cell_0.5_μm_thick_by_direct_absorption_percent": 10.5}, "structure": {"cell": {"a": 6.638, "b": 9.375, "c": 9.602, "alpha": 90.39, "beta": 102.82, "gamma": 102.7}, "sites": [["C", "2i", 0.1997, 0.4422, 0.1845], ["C", "2i", 0.1984, 0.0516, 0.7717], ["C", "2i", 0.219, 0.942, 0.6829], ["C", "2i", 0.2154, 0.4384, 0.0265], ["C", "2i", 0.2276, 0.5828, 0.2555], ["C", "2i", 0.2602, 0.7091, 0.1854], ["C", "2i", 0.254, 0.2253, 0.5994], ["C", "2i", 0.2614, 0.977, 0.5503], ["C", "2i", 0.2697, 0.5719, 0.9646], ["C", "2i", 0.2793, 0.1199, 0.508], ["C", "2i", 0.3013, 0.709, 0.0371], ["H", "2i", 0.1707, 0.0355, 0.8781], ["H", "2i", 0.2018, 0.2662, 0.8013], ["H", "2i", 0.2025, 0.8318, 0.7185], ["H", "2i", 0.2375, 0.1644, 0.1508], ["H", "2i", 0.2623, 0.3382, 0.5737], ["H", "2i", 0.2784, 0.8928, 0.4789], ["H", "2i", 0.2868, 0.9238, 0.1862], ["H", "2i", 0.3107, 0.1499, 0.4049], ["H", "2i", 0.4275, 0.1227, 0.1008], ["O", "2i", 0.1641, 0.3254, 0.2415], ["O", "2i", 0.1817, 0.3145, 0.9662], ["O", "2i", 0.2698, 0.8353, 0.2475], ["O", "2i", 0.3107, 0.0855, 0.1469], ["O", "2i", 0.3624, 0.8308, 0.9914], ["N", "2i", 0.2157, 0.1884, 0.7275], ["Cl", "2i", 0.2076, 0.5896, 0.4316], ["Cl", "2i", 0.3112, 0.5702, 0.7926]], "relaxed_in": "r²SCAN+rVV10", "starting_structure": "a measured one from the Crystallography Open Database"}, "ground_state": {"method": "r²SCAN+rVV10", "program": "dft", "energy_above_hull_meV_per_atom": 272, "magnetic_order": "none"}, "notes_on_the_results": {"notes": ["Every transition is moved up by 0.75 eV, which makes the least direct gap 2.35 eV, as in HSE06. That is also its band gap.", "The transition across r²SCAN+rVV10's least direct gap, at the zone-boundary point k = (0, 0.5, 0), is weak: its Kane energy 2|p|²/m is 0.14 eV, as a mean over polarisations. The first transition at that point whose mean Kane energy is 1 eV or more lies 1.01 eV higher. But absorption is strong just above that gap, so the transition across the least direct gap doesn't describe the edge.", "Some polarisation reaches 1 per μm at 2.35 eV, and each has done so by 3.30 eV. But they don't all reach it at once until 3.46 eV.", "Up to 9 eV, the mean ε₂, smoothed by 0.1 eV, has 6 peaks, of which the lowest in energy and the most prominent are 1.3 at 2.4 eV, 3.8 at 3.4 eV, 4.7 at 6.1 eV and 3.0 at 6.7 eV.", "The mean index doesn't rise from 656 nm to 486, where it is 2.00 and 1.78, so it has no Abbe number.", "Sunlight (AM1.5G) offers 8.2 mA/cm² above the band gap of 2.35 eV, of which a film 500 nm thick on a mirror, with no reflection at its front, absorbs 5.6. With only the radiative loss of a perfect absorber with that gap, a film's efficiency would be 10.5%.", "The remaining notes are on the crystal's structure and ground state.", "Its volume ends 7% smaller than in the measured structure from which it began. The calculation leaves out thermal and zero-point expansion.", "In our tests on crystals of molecules, so narrow a gap in r²SCAN+rVV10 was typically 25 to 40% narrower than HSE06's, which may itself be too narrow."]}, "run_times": {"this_property": ["HSE06 single point with band energies (56 atoms, 24 k-points, bands at 4 k-points): 28 s on 32 vCPUs (AMD EPYC).", "r²SCAN+rVV10 single point with independent-particle optics (56 atoms, 40 k-points, 239 bands, k·p interpolation between the k-points): 51 s on 16 vCPUs (AMD EPYC).", "r²SCAN+rVV10 single point with independent-particle optics (56 atoms, 40 k-points, 1 k-point for the optics, 73 empty bands): 34 s on 16 vCPUs (AMD EPYC).", "Together these used 38 vCPU-minutes."]}}